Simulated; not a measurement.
{"film": "amorphous HfAl₂O₅", "guest": "Ag", "charge": "+1", "method": "Plane-wave PAW DFT in our DFT code, at Γ, in fixed periodic cells with one added atom of the guest. Many starts were proposed by a learned potential, and r²SCAN found every structure here, with a cutoff of 330 eV, coarse grids and a held total spin. Energies are single points at those structures, with a free spin and the program's search for lower electronic states, in r²SCAN, r²SCAN+rVV10 and PBEsol at 570 eV, and in HSE06 and DD-PBE0 at 510 eV. (The cutoffs are smooth, and the program's warnings quote their upper ends, 10% higher.) Another method may prefer another site, spin or path than r²SCAN's. DD-PBE0 is PBE0 with 1/ε∞ of exact exchange, here 0.3. A full shell with a wide gap was tested for a magnetic state only in r²SCAN. There is no spin–orbit coupling, and no thermal or zero-point term. A cell's highest filled and lowest empty Kohn–Sham levels are given where they lie at the guest, shifted for its images, which can put them outside the gap.", "cells": "The film is modelled by 6 periodic cells, with no surface, which were chosen from 8 for a low energy and a wide gap. First the learned potential PET-MAD-S 1.6 quenched them from the melt at a median rate of about 70 K/ps, with springs to keep hot anions from pairing. r²SCAN, in an earlier build of our DFT code, then aged each by keeping whichever of over 100 local disturbances lowered it, and r²SCAN+rVV10 relaxed it to zero stress. This record uses 2 of them.", "check_against_measurements": "This film and charge haven't been checked. In the method's main check, which it missed, singly charged ions' barriers in SiO₂ and As₂Se₃ were about a quarter too low. Six looser comparisons were from 56% too low to 31% too high, and four disputed or doubtful measurements were missed by factors of 2 to 9.", "known_errors": "Cells' barriers scatter by a median 21% of their mean. A missed chain leaves a barrier too high, and a missed site too low. Searched twice as hard from another seed, 11 barriers under 2.8 eV moved by a mean of 7% (37% at worst). Higher ones are usually too high: 11 moved by a mean of 12% (39% at worst), mostly downwards. The RPA, at r²SCAN's structures, differed from 113 full shells' barriers by a mean of 4%, and VASP's r²SCAN from 14 barriers by 1%. In cells four times as large, 9 barriers at charge +1 moved by a mean of 1.4%, and 3 other saddles weren't found again. Real films have rarer and deeper traps, and other defects, than a few small cells do.", "film_alone": {"atoms_in_a_cell": {"Al": 28, "Hf": 14, "O": 70}, "density_g_per_cm3": 5.83, "r²SCAN_permittivity_at_Γ_as_a_median_of_three_cells": {"static": 13.56, "optical": 3.38}, "gap_at_Γ_eV": {"r²SCAN": 4.77, "r²SCAN+rVV10": 4.72, "PBEsol": 4.12, "HSE06": 5.89, "DD-PBE0": 7.15}}, "definitions": "A cell's barrier is the highest top on the lowest chain of hops found that takes the guest from its lowest site to a site at least 10 Å away, and counts from the lowest site. The search, in r²SCAN, pulled the guest from the low sites in many directions, ran elastic bands between some of them, converged the saddles that mattered, and relaxed to both sides of each. The other methods were run only at the first site and r²SCAN's one or two highest tops, so they can miss their own highest. It's that atom's own barrier, with no field and no other defect. The charge is the whole cell's, and the barrier has no correction for its images. The film's strain energy is that of its atoms as they stand, with the guest taken away, over the untouched film. Its lasting change compares the last site with the first, each emptied and relaxed. Two of the film's atoms count as bonded up to 0.33 Å over their covalent radii's sum, unless both are Si, Ge, B or P and they share two or more N, O or C neighbours. A bond is listed as broken or made only if their distance also changes by over 0.5 Å, and a metal's contacts with metals, Si or Ge aren't listed.", "this_charge's_mean_energy_over_the_stablest_at_mid-gap_eV": {"r²SCAN": 0.0, "HSE06": 0.0}, "mean_barrier_eV": {"r²SCAN": 3.03, "r²SCAN+rVV10": 3.04, "PBEsol": 2.69, "HSE06": 3.04, "DD-PBE0": 3.07}, "methods_spread_percent_of_r²SCAN's": 13, "methods_agree_on_the_cells'_order": false, "rates": {"about": "log₁₀ of the rate a second of such a move, from each method's mean barrier, with an assumed prefactor of 10¹³ a second, no field, and the film and the charge unchanged. An error of 0.2 eV is 1.5 powers of ten at 400 °C.", "100 °C": {"r²SCAN": -27.9, "r²SCAN+rVV10": -28.1, "PBEsol": -23.3, "HSE06": -28.1, "DD-PBE0": -28.5, "r²SCAN's_slowest_and_fastest_cells": [-28.5, -27.4]}, "400 °C": {"r²SCAN": -9.7, "r²SCAN+rVV10": -9.8, "PBEsol": -7.1, "HSE06": -9.8, "DD-PBE0": -10.0, "r²SCAN's_slowest_and_fastest_cells": [-10.0, -9.4]}}, "by_cell": {"cell 1": {"search": "14 paths that a learned potential proposed, 488 pulls and 17 bands met 145 sites and 90 converged saddles, in 17,743 force calls, of which the last 208 gained little or nothing.", "barrier_eV": {"r²SCAN": 2.99, "r²SCAN+rVV10": 2.97, "PBEsol": 2.65, "HSE06": 3.05, "DD-PBE0": 3.1, "RPA on r²SCAN's orbitals, at Γ only, with a screening cutoff of 400 eV": 2.99}, "r²SCAN": {"lowest_site": {"film's_bonds_changed": {"broken": {"Al–O": 11, "Hf–O": 7}, "made": {"Al–O": 7, "Hf–O": 6}}, "neighbours_Å": "O 2.23, O 2.29, O 2.37, O 2.48, O 2.58", "guest's_Bader_charge_e": 0.62, "cell's_moment_μB": 0, "highest_filled_level": {"over_the_film's_valence_edge_eV": 0.46, "share_on_the_guest": 0.53}, "film's_strain_energy_eV": -1.41}, "highest_top": {"distance_from_the_lowest_site_Å": 4.4, "film's_bonds_changed_since_then": {"broken": {"Al–O": 1}, "made": {"Al–O": 2}}, "neighbours_Å": "O 2.05, O 2.25, O 2.25, O 2.37, Al 2.50, O 2.56, Al 2.58, Hf 2.59", "guest's_Bader_charge_e": 0.5, "cell's_moment_μB": 0, "highest_filled_level": {"over_the_film's_valence_edge_eV": -0.06, "share_on_the_guest": 0.17}, "lowest_empty_level": {"over_the_film's_valence_edge_eV": 4.17, "share_on_the_guest": 0.16}, "film's_strain_energy_eV": 0.59, "atoms_within_3.6_Å_of_the_guest_xyz": "O 1.03 -0.62 -1.66; O 0.38 1.18 1.87; O -1.47 1.68 -0.27; O -1.85 -0.43 1.41; Al -1.26 0.88 -1.97; O 0.39 -1.79 1.79; Al -1.54 1.36 1.56; Hf 1.63 -2.00 -0.18; O 2.51 -0.55 0.90; O -1.89 -0.75 -2.44; O -0.06 1.86 -2.73; Al -1.37 -1.97 2.31; Hf 1.53 -0.55 2.92; Hf 1.90 1.06 -2.60; O 2.42 2.46 0.40"}, "hops": [{"top_eV": 2.41, "neighbours_at_the_top_Å": "O 2.08, O 2.33, Al 2.34, O 2.44, O 2.52, O 2.54, O 2.55, O 2.66", "next_site_eV": 1.71, "neighbours_there_Å": "O 2.12, O 2.17, O 2.20, O 2.43, O 2.50, Hf 2.71", "guest_moves_Å": 3.9, "film's_largest_move_Å": 0.3}, {"top_eV": 2.99, "neighbours_at_the_top_Å": "O 2.05, O 2.25, O 2.25, O 2.37, Al 2.50, O 2.56, Al 2.58, Hf 2.59", "next_site_eV": 0.76, "neighbours_there_Å": "O 2.15, O 2.19, O 2.36, Hf 3.01", "guest_moves_Å": 4.0, "film's_largest_move_Å": 0.3}, {"top_eV": 2.32, "neighbours_at_the_top_Å": "O 2.21, O 2.22, O 2.34, Hf 3.14", "next_site_eV": 0.94, "neighbours_there_Å": "O 2.15, O 2.20, O 2.40, O 2.45, O 2.71, Hf 2.78", "guest_moves_Å": 4.6, "film's_largest_move_Å": 0.5, "lesser_sites_passed": 2}, {"top_eV": 2.81, "top_is": "the highest point of a pull or a band, as no saddle converged", "neighbours_at_the_top_Å": "O 2.10, O 2.17, O 2.29, O 2.32, O 2.51, O 2.57, O 2.57, Hf 2.63, Hf 2.88", "next_site_eV": 2.35, "neighbours_there_Å": "O 2.12, O 2.16, O 2.23, O 2.52, O 2.59, O 2.65", "guest_moves_Å": 3.7, "film's_largest_move_Å": 0.6}], "film's_bonds_changed_at_the_end": {"broken": {"Hf–O": 1}, "made": {"Al–O": 1}}, "lasting_change_in_the_film_eV": 0.0}}, "cell 2": {"search": "11 paths that a learned potential proposed, 751 pulls and 29 bands met 173 sites and 63 converged saddles, in 24,574 force calls, of which the last 4,856 gained little or nothing. It had gone on from a lower site that was found after it first ended.", "barrier_eV": {"r²SCAN+rVV10": 3.1, "PBEsol": 2.73, "HSE06": 3.04, "DD-PBE0": 3.03}, "r²SCAN": {"lowest_site": {"film's_bonds_changed": {"broken": {"Al–O": 10, "Hf–O": 8}, "made": {"Al–O": 8, "Hf–O": 5}}, "neighbours_Å": "O 2.40, O 2.46, O 2.48, O 2.52, O 2.54", "guest's_Bader_charge_e": 0.66, "cell's_moment_μB": 0, "highest_filled_level": {"over_the_film's_valence_edge_eV": -0.05, "share_on_the_guest": 0.38}, "film's_strain_energy_eV": -0.72, "atoms_within_3.6_Å_of_the_guest_xyz": "O 2.34 0.52 0.09; O -1.56 -0.34 -1.87; O 1.28 -0.96 -1.89; O -2.30 0.84 0.59; O 0.50 2.47 -0.33; Al -2.87 0.41 -1.07; O 1.71 -2.32 1.16; Hf 2.68 -1.52 -0.47; Hf -1.43 2.82 0.61; O 1.67 0.27 2.75; O -0.10 2.38 2.19; O -1.87 -1.63 2.09; Al 2.32 2.34 -0.24; Al -2.69 -0.12 2.03; Al 0.38 -2.46 -2.41"}, "highest_top": {"distance_from_the_lowest_site_Å": 4.6, "film's_bonds_changed_since_then": {"broken": {"Al–O": 2}, "made": {"Al–O": 2, "Hf–O": 1}}, "neighbours_Å": "O 2.08, O 2.15, Al 2.44, O 2.49, O 2.50, O 2.52", "guest's_Bader_charge_e": 0.49, "cell's_moment_μB": 0, "highest_filled_level": {"over_the_film's_valence_edge_eV": 0.52, "share_on_the_guest": 0.34}, "film's_strain_energy_eV": 1.21, "atoms_within_3.6_Å_of_the_guest_xyz": "O 1.06 -0.97 -1.51; O -0.14 1.33 1.68; Al -1.42 -1.18 1.59; O -0.67 -2.37 0.41; O -2.36 0.26 0.80; O 2.32 0.99 0.04; Al 1.39 2.14 0.94; Al 2.22 0.43 -1.58; Hf -1.69 2.16 0.60; O 0.07 2.87 -0.19; Al 1.27 -2.66 -0.80; O -1.43 1.92 -1.91; O 1.40 1.58 -2.58; O -0.52 -1.26 3.13; O -2.01 -1.31 -2.47; Al 0.14 2.78 -2.12; Hf 0.00 -1.50 -3.23"}, "hops": [{"top_eV": 0.41, "neighbours_at_the_top_Å": "O 2.39, O 2.39, O 2.54, O 2.58", "next_site_eV": 0.08, "neighbours_there_Å": "O 2.40, O 2.42, O 2.48, O 2.52, O 2.57", "guest_moves_Å": 0.1, "film's_largest_move_Å": 0.6, "lesser_sites_passed": 2}, {"neighbours_at_the_top_Å": "O 2.08, O 2.15, Al 2.44, O 2.49, O 2.50, O 2.52", "next_site_eV": 0.66, "neighbours_there_Å": "O 2.08, O 2.10, O 2.69, O 2.70, Al 2.85, Hf 2.99", "guest_moves_Å": 7.3, "film's_largest_move_Å": 0.9, "lesser_sites_passed": 2}, {"top_eV": 2.75, "neighbours_at_the_top_Å": "O 2.00, O 2.27, O 2.31, O 2.40, Al 2.62, Hf 2.76", "next_site_eV": 0.64, "neighbours_there_Å": "O 2.20, O 2.22, O 2.23, O 2.49, O 2.65", "guest_moves_Å": 4.1, "film's_largest_move_Å": 0.7}, {"top_eV": 2.04, "top_is": "the highest point of a pull or a band, as no saddle converged", "neighbours_at_the_top_Å": "O 2.11, O 2.15, O 2.22, O 2.48, Al 2.49, O 2.67", "next_site_eV": 0.7, "neighbours_there_Å": "O 2.18, O 2.36, O 2.36, O 2.39, O 2.55", "guest_moves_Å": 0.3, "film's_largest_move_Å": 1.0}, {"top_eV": 2.22, "neighbours_at_the_top_Å": "O 2.17, O 2.18, O 2.27, O 2.42, O 2.45, Al 2.61, Hf 2.77", "next_site_eV": 2.02, "neighbours_there_Å": "O 2.29, O 2.33, O 2.33, O 2.37, O 2.45, O 2.48, Al 2.50, Hf 2.62, Hf 2.82", "guest_moves_Å": 3.6, "film's_largest_move_Å": 0.9}], "film's_bonds_changed_at_the_end": {"broken": {"Al–O": 4}, "made": {"Al–O": 1}}, "lasting_change_in_the_film_eV": -0.08}}}, "doubts": ["Some of these results are doubtful; see the notes after them."], "notes_on_the_results": {"doubts": ["The search in cell 1 was still finding lower chains or sites near its end."]}, "run_times": ["further relaxations at one charge, in r²SCAN at the searches' cutoff, in our DFT code, 2 runs (113 atoms): 47 to 64 s each on one H100.", "a stretch of the search for hops, in r²SCAN at the searches' cutoff, in our DFT code, 7 runs (113 atoms): 328 to 1,638 s each on one H100.", "searches for saddles and their ends with a learned potential, and not DFT, 6 runs (113 atoms): 415 to 604 s each on one shared H100.", "saddles from proposed paths, in r²SCAN at the searches' cutoff, in our DFT code, 3 runs (113 atoms): 45 to 248 s each on one H100.", "bands that could complete a lower chain, in r²SCAN at the searches' cutoff, in our DFT code, 4 runs (113 atoms): 19 to 52 s each on one H100.", "single points in r²SCAN, with the search for lower states, in our DFT code, 9 runs (112 to 113 atoms): 65 to 764 s each on 8 vCPUs (AMD EPYC 9755).", "single points in r²SCAN, then r²SCAN+rVV10, then PBEsol, with the search for lower states, in our DFT code, 5 runs (113 atoms): 127 to 156 s each on 8 vCPUs (AMD EPYC 9755).", "single points in HSE06, then DD-PBE0, with the search for lower states, in our DFT code, 5 runs (113 atoms): 17 to 25 s each on one H100.", "relaxations of the film with the guest taken out, in r²SCAN at the searches' cutoff, in our DFT code, 3 runs (112 atoms): 134 to 246 s each on 4 vCPUs (AMD EPYC 9755).", "single point with r²SCAN, then the RPA, in our DFT code, 3 runs (113 atoms): 34 to 36 s each on one H100."]}